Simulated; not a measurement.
{"material": "PdSb on Si(110)", "family": "metallic compounds on silicon and germanium", "design": {"semiconductor": "Si", "face": "(110)", "contact": "PdSb"}, "name": "PdSb on Si(110)", "semiconductor": "Si", "semiconductor_face": "(110)", "contact": "PdSb", "contact_structure": "relaxed from COD 1538673", "contact_space_group": "P6_3/mmc", "spin": "none, so any magnetic order is left out", "terminating_element": null, "segregated_element": null, "method": "Periodic cells of alternating semiconductor and contact, each with two interfaces and its own orientation of the contact, which takes the strain. The learned potential PET-MAD chose each cell's endings and arrangement. Our DFT code then relaxed all but the semiconductor's middle in r²SCAN (PAW, 480 eV). A barrier joins r²SCAN's Fermi level to the bulk's HSE06 band edges through the electrostatic potential in that middle, with spin–orbit coupling in the valence edge. It and the interface energy are means of the cell's two interfaces. The interface energy is against the bulk semiconductor and the strained contact, whose strain energy is the learned potential's, at the chemical potentials given, which are in the middle of any range that is left free, and against the pure element for any added atoms. That with no reservoir has each cell at the potentials that favour it least, of those that the two crystals allow. A relaxation has settled once its forces are under 0.12 eV/Å and the next step promises under 0.03 eV, or once they are under 0.35 eV/Å and two steps have gained under 0.03 eV.", "check_against_measurements": {"summary": "This method failed its comparison with measurements on such contacts. Against published barriers of 12 compound contacts on Si and Ge, half of them sputtered nitrides and most with one reading, it was 0.30 eV off (root mean square). The difference between two contacts was 0.36 eV off, which is worse than the 0.26 eV of predicting none, and had the right sign in only 7 of 18 pairs that differ by 0.2 eV or more. Three of the nitrides, including the worst miss, had an amorphous layer at the interface, which the calculation lacks, but it fails without them too. SiGe and interface energies are unchecked. So these values are this method's, and aren't known to be a real contact's.", "properties": {}}, "notes": ["every interface is clean and at 0 K; the search lets the outer 3 to 4 Å of each crystal mix, which for a reactive metal can take up most or all of the contact, as that may be only 11 Å thick", "the search is short and can miss the lowest arrangement, and the barriers have no image lowering or band bending", "the k-mesh is shifted to leave out the zone's centre, so states at a band's very edge aren't sampled; a negative barrier means that the Fermi level lies in the band, and its size is rough", "VASP supplied the band edges' small steps from the k-mesh to the true extrema, and the spin–orbit shift"], "caution": "Some of these results are doubtful; see the notes after them.", "electron_barrier_eV": 0.73, "hole_barrier_eV": 0.39, "hse06_band_gap_eV": 1.12, "interface_energy_J_per_m2": 0.53, "interface_energy_with_no_reservoir_J_per_m2": 0.85, "values_are": "means over the cells", "cells_without_a_result": 0, "barrier_standard_error_eV": 0.08, "barrier_standard_error_is": "from the 0.14 eV by which such a contact's cells usually scatter", "chemical_potentials_against_the_elements_eV": {"Si": 0.0, "Pd": -0.44, "Sb": -0.44}, "cells": [{"contact_face": "(10-10)", "contact_strains_percent": [-3.6, -6.4], "area_angstrom2": 62.8, "formula": "Pd28Sb18Si81", "electron_barrier_eV": 0.69, "hole_barrier_eV": 0.43, "interface_energy_J_per_m2": 0.4, "rough_electron_barriers_at_the_semiconductors_upper_and_lower_faces_from_the_field_in_its_middle_eV": [0.59, 0.78], "depth_of_the_deepest_atom_whose_bonding_differs_from_the_bulks_angstrom": 3.9, "k_mesh": [4, 4, 1], "largest_force_eV_per_angstrom": 0.081, "relaxation_settled": true, "thickest_mixed_layer_angstrom": 2.0, "contact_atoms": 46, "contact_atoms_over_3.6_angstrom_from_the_semiconductors": 24, "structure_from_the_learned_potential": {"lattice_angstrom": [[3.846, 5.44, 0.0], [-7.693, 5.44, 0.0], [0.352, -4.35, 39.387]], "species": ["Sb", "Sb", "Sb", "Sb", "Sb", "Sb", "Pd", "Pd", "Pd", "Pd", "Pd", "Si", "Si", "Pd", "Pd", "Si", "Si", "Si", "Si", "Pd", "Si", "Si", "Si", "Si", "Si", "Si", "Si", "Si", "Si", "Si", "Si", "Si", "Si", "Si", "Si", "Si", "Si", "Si", "Si", "Si", "Si", "Si", "Si", "Si", "Si", "Si", "Si", "Si", "Si", "Si", "Si", "Si", "Si", "Si", "Si", "Si", "Si", "Si", "Si", "Si", "Si", "Si", "Si", "Si", "Si", "Si", "Si", "Si", "Si", "Si", "Si", "Si", "Si", "Si", "Si", "Si", "Si", "Si", "Si", "Si", "Si", "Si", "Si", "Si", "Si", "Si", "Si", "Si", "Si", "Si", "Pd", "Si", "Pd", "Pd", "Si", "Si", "Si", "Si", "Pd", "Pd", "Pd", "Pd", "Pd", "Sb", "Sb", "Sb", "Sb", "Sb", "Sb", "Pd", "Pd", "Pd", "Pd", "Pd", "Pd", "Sb", "Sb", "Sb", "Sb", "Sb", "Sb", "Pd", "Pd", "Pd", "Pd", "Pd", "Pd"], "cartesian_positions_angstrom": [[-5.215, 5.932, -17.904], [1.101, 4.114, -17.717], [-0.296, 7.63, -17.501], [-3.075, 8.548, -16.949], [-0.75, 1.256, -16.862], [-2.084, 4.806, -16.738], [-6.457, 5.352, -15.557], [-3.835, 6.422, -15.546], [-0.255, 3.368, -15.267], [2.033, 5.018, -14.92], [0.243, 7.354, -14.764], [-5.787, 7.892, -14.688], [-4.862, 3.969, -14.349], [-2.567, 4.481, -13.83], [-3.542, 8.684, -14.001], [-1.454, 1.894, -13.673], [-1.945, 6.859, -13.655], [-0.042, 5.19, -13.647], [-7.587, 5.593, -13.249], [-5.277, 6.258, -13.105], [-3.923, 4.168, -11.699], [-1.918, 8.096, -11.589], [-1.913, 2.848, -11.569], [0.082, 4.117, -11.536], [-5.749, 8.072, -11.556], [-3.856, 9.482, -11.447], [-3.866, 5.435, -9.677], [-1.916, 6.763, -9.642], [-1.9, 1.408, -9.65], [0.049, 5.465, -9.618], [-5.768, 6.806, -9.579], [0.005, 0.023, -9.569], [-1.925, 8.146, -7.72], [-3.846, 4.075, -7.734], [0.019, 4.099, -7.692], [-1.908, 2.739, -7.706], [1.927, 2.727, -7.666], [-3.844, 9.52, -7.669], [-1.926, 6.804, -5.778], [-5.761, 6.796, -5.759], [-1.918, 1.37, -5.778], [-3.844, 5.429, -5.788], [0.004, 0.007, -5.758], [0.002, 5.451, -5.766], [-3.846, 4.08, -3.846], [-3.846, 9.519, -3.846], [0.0, 4.08, -3.846], [-1.923, 8.159, -3.846], [1.923, 2.72, -3.846], [-1.923, 2.72, -3.846], [-1.923, 6.8, -1.923], [-5.77, 6.8, -1.923], [-1.923, 1.36, -1.923], [-3.846, 5.44, -1.923], [0.0, 0.0, -1.923], [0.0, 5.44, -1.923], [-3.846, 4.08, 0.0], [-3.846, 9.519, 0.0], [0.0, 4.08, 0.0], [-1.923, 8.159, 0.0], [1.923, 2.72, 0.0], [-1.923, 2.72, 0.0], [-1.923, 6.8, 1.923], [-5.77, 6.8, 1.923], [-1.923, 1.36, 1.923], [-3.846, 5.44, 1.923], [0.0, 0.0, 1.923], [0.0, 5.44, 1.923], [-3.846, 4.08, 3.846], [-3.846, 9.519, 3.846], [0.0, 4.08, 3.846], [-1.923, 8.159, 3.846], [1.923, 2.72, 3.846], [-1.923, 2.72, 3.846], [-1.918, 6.804, 5.806], [-5.797, 6.808, 5.778], [-1.922, 1.335, 5.734], [-3.855, 5.482, 5.767], [-0.003, -0.026, 5.777], [-0.0, 5.434, 5.753], [-1.985, 2.73, 7.596], [-0.081, 4.091, 7.686], [-3.806, 9.484, 7.712], [-3.872, 4.095, 7.659], [-5.738, 8.124, 7.76], [-1.873, 8.112, 7.788], [-0.506, 5.8, 9.313], [1.713, 6.797, 9.466], [-0.096, 0.073, 9.57], [-5.748, 6.726, 9.694], [1.394, 4.243, 9.786], [-4.353, 4.649, 9.909], [-1.597, 7.804, 10.144], [-2.081, 5.031, 10.931], [-3.628, 6.862, 11.031], [-0.184, 3.546, 11.436], [-2.328, 2.439, 11.528], [-4.434, 10.091, 11.688], [-5.665, 7.914, 11.837], [1.017, 5.362, 12.542], [-4.113, 3.804, 12.292], [-2.966, 8.469, 12.653], [-0.472, 1.406, 12.81], [-5.876, 5.561, 13.469], [-0.922, 6.997, 13.734], [0.008, 3.568, 14.259], [-2.928, 4.339, 14.77], [-4.038, 8.092, 15.038], [2.25, 6.156, 15.129], [-4.961, 5.806, 16.056], [1.582, 3.777, 16.366], [0.231, 7.568, 16.143], [-3.595, 10.259, 16.571], [-1.129, 3.056, 16.736], [-2.286, 6.488, 16.367], [-1.612, 8.877, 17.64], [0.844, 1.616, 17.828], [-0.221, 5.349, 17.748], [-3.762, 6.103, 18.644], [2.822, 4.296, 18.875], [-2.452, 2.43, 18.942], [-5.602, 7.494, 20.211], [0.858, 5.368, 20.352], [-4.31, 3.949, 20.269], [-0.494, 1.147, 20.28], [-1.758, 4.879, 19.891], [-2.948, 8.282, 20.023]]}, "structure_relaxed_in_r2scan": {"lattice_angstrom": [[3.846, 5.44, 0.0], [-7.693, 5.44, 0.0], [0.386, -4.36, 39.426]], "species": ["Sb", "Sb", "Sb", "Sb", "Sb", "Sb", "Pd", "Pd", "Pd", "Pd", "Pd", "Si", "Si", "Pd", "Pd", "Si", "Si", "Si", "Si", "Pd", "Si", "Si", "Si", "Si", "Si", "Si", "Si", "Si", "Si", "Si", "Si", "Si", "Si", "Si", "Si", "Si", "Si", "Si", "Si", "Si", "Si", "Si", "Si", "Si", "Si", "Si", "Si", "Si", "Si", "Si", "Si", "Si", "Si", "Si", "Si", "Si", "Si", "Si", "Si", "Si", "Si", "Si", "Si", "Si", "Si", "Si", "Si", "Si", "Si", "Si", "Si", "Si", "Si", "Si", "Si", "Si", "Si", "Si", "Si", "Si", "Si", "Si", "Si", "Si", "Si", "Si", "Si", "Si", "Si", "Si", "Pd", "Si", "Pd", "Pd", "Si", "Si", "Si", "Si", "Pd", "Pd", "Pd", "Pd", "Pd", "Sb", "Sb", "Sb", "Sb", "Sb", "Sb", "Pd", "Pd", "Pd", "Pd", "Pd", "Pd", "Sb", "Sb", "Sb", "Sb", "Sb", "Sb", "Pd", "Pd", "Pd", "Pd", "Pd", "Pd"], "cartesian_positions_angstrom": [[-5.149, 5.881, -17.938], [1.056, 4.044, -17.802], [-0.356, 7.5, -17.418], [-3.045, 8.626, -17.138], [-0.777, 1.22, -16.906], [-2.106, 4.898, -16.773], [-6.459, 5.334, -15.61], [-3.879, 6.605, -15.653], [-0.334, 3.356, -15.282], [1.934, 5.046, -14.857], [0.222, 7.324, -14.736], [-5.844, 7.9, -14.745], [-4.97, 3.885, -14.355], [-2.772, 4.635, -13.823], [-3.645, 8.758, -13.98], [-1.468, 1.889, -13.655], [-2.021, 6.938, -13.583], [-0.18, 5.172, -13.647], [-7.532, 5.649, -13.279], [-5.227, 6.295, -13.16], [-3.868, 4.138, -11.643], [-1.881, 8.106, -11.505], [-1.892, 2.811, -11.526], [0.094, 4.092, -11.542], [-5.72, 8.062, -11.554], [-3.823, 9.462, -11.469], [-3.838, 5.435, -9.659], [-1.883, 6.75, -9.593], [-1.882, 1.38, -9.633], [0.067, 5.437, -9.614], [-5.751, 6.795, -9.581], [0.026, 0.006, -9.58], [-1.904, 8.142, -7.693], [-3.83, 4.071, -7.727], [0.028, 4.083, -7.689], [-1.898, 2.726, -7.703], [1.937, 2.717, -7.669], [-3.829, 9.508, -7.678], [-1.914, 6.795, -5.766], [-5.754, 6.792, -5.759], [-1.909, 1.365, -5.775], [-3.836, 5.426, -5.786], [0.011, -0.002, -5.765], [0.013, 5.442, -5.768], [-3.846, 4.08, -3.846], [-3.846, 9.519, -3.846], [0.0, 4.08, -3.846], [-1.923, 8.159, -3.846], [1.923, 2.72, -3.846], [-1.923, 2.72, -3.846], [-1.923, 6.8, -1.923], [-5.77, 6.8, -1.923], [-1.923, 1.36, -1.923], [-3.846, 5.44, -1.923], [0.0, 0.0, -1.923], [0.0, 5.44, -1.923], [-3.846, 4.08, 0.0], [-3.846, 9.519, 0.0], [0.0, 4.08, 0.0], [-1.923, 8.159, 0.0], [1.923, 2.72, 0.0], [-1.923, 2.72, 0.0], [-1.923, 6.8, 1.923], [-5.77, 6.8, 1.923], [-1.923, 1.36, 1.923], [-3.846, 5.44, 1.923], [0.0, 0.0, 1.923], [0.0, 5.44, 1.923], [-3.846, 4.08, 3.846], [-3.846, 9.519, 3.846], [0.0, 4.08, 3.846], [-1.923, 8.159, 3.846], [1.923, 2.72, 3.846], [-1.923, 2.72, 3.846], [-1.919, 6.81, 5.796], [-5.798, 6.81, 5.775], [-1.929, 1.332, 5.735], [-3.851, 5.483, 5.767], [-0.008, -0.026, 5.782], [-0.007, 5.43, 5.745], [-1.999, 2.722, 7.6], [-0.111, 4.094, 7.676], [-3.816, 9.482, 7.718], [-3.88, 4.101, 7.66], [-5.736, 8.101, 7.757], [-1.88, 8.126, 7.76], [-0.5, 5.784, 9.313], [1.697, 6.793, 9.482], [-0.097, 0.068, 9.576], [-5.749, 6.703, 9.694], [1.42, 4.196, 9.725], [-4.432, 4.586, 9.928], [-1.65, 7.718, 10.112], [-2.09, 4.959, 10.888], [-3.643, 6.751, 11.132], [-0.142, 3.614, 11.457], [-2.279, 2.447, 11.523], [-4.383, 10.1, 11.714], [-5.641, 7.928, 11.832], [1.112, 5.325, 12.575], [-4.105, 3.738, 12.265], [-2.962, 8.446, 12.664], [-0.47, 1.442, 12.816], [-5.855, 5.566, 13.46], [-0.913, 6.926, 13.727], [0.233, 3.505, 14.283], [-3.024, 4.427, 14.761], [-3.814, 8.119, 15.16], [2.277, 6.221, 15.16], [-4.982, 5.927, 16.017], [1.69, 3.747, 16.424], [0.224, 7.597, 16.131], [-3.553, 10.34, 16.608], [-1.193, 3.445, 16.617], [-2.268, 6.33, 16.672], [-1.637, 8.836, 17.641], [0.68, 1.745, 17.822], [0.015, 5.473, 17.835], [-4.056, 6.075, 18.645], [2.891, 4.254, 18.906], [-2.349, 2.571, 18.862], [-5.693, 7.567, 20.263], [0.862, 5.126, 20.467], [-4.285, 3.886, 20.243], [-0.55, 1.107, 20.223], [-1.834, 5.133, 19.674], [-2.916, 8.11, 19.982]]}}, {"contact_face": "(10-10)", "contact_strains_percent": [-3.6, -6.4], "area_angstrom2": 41.8, "formula": "Pd16Sb12Si53", "electron_barrier_eV": 0.76, "hole_barrier_eV": 0.35, "interface_energy_J_per_m2": 0.37, "rough_electron_barriers_at_the_semiconductors_upper_and_lower_faces_from_the_field_in_its_middle_eV": [0.85, 0.68], "k_mesh": [4, 4, 1], "largest_force_eV_per_angstrom": 0.094, "relaxation_settled": true, "thickest_mixed_layer_angstrom": 0.2, "contact_atoms": 28, "contact_atoms_over_3.6_angstrom_from_the_semiconductors": 16, "structure_from_the_learned_potential": {"lattice_angstrom": [[3.846, 5.44, 0.0], [-3.846, 5.44, 0.0], [-0.236, 4.965, 38.203]], "species": ["Sb", "Sb", "Sb", "Sb", "Pd", "Pd", "Si", "Pd", "Pd", "Si", "Si", "Si", "Si", "Si", "Si", "Si", "Si", "Si", "Si", "Si", "Si", "Si", "Si", "Si", "Si", "Si", "Si", "Si", "Si", "Si", "Si", "Si", "Si", "Si", "Si", "Si", "Si", "Si", "Si", "Si", "Si", "Si", "Si", "Si", "Si", "Si", "Si", "Si", "Si", "Si", "Si", "Si", "Si", "Si", "Si", "Si", "Si", "Si", "Si", "Si", "Si", "Pd", "Pd", "Pd", "Pd", "Sb", "Sb", "Sb", "Sb", "Pd", "Pd", "Pd", "Pd", "Sb", "Sb", "Sb", "Sb", "Pd", "Pd", "Pd", "Pd"], "cartesian_positions_angstrom": [[-1.691, 6.296, -17.185], [2.126, 5.831, -17.066], [0.522, 8.831, -15.851], [-0.181, 3.325, -15.84], [2.039, 4.375, -14.82], [-1.715, 5.384, -14.701], [1.092, 1.966, -13.785], [2.351, 6.989, -13.721], [-0.388, 7.729, -13.52], [0.027, 10.599, -13.483], [0.416, 5.499, -13.439], [-1.853, 2.692, -11.67], [1.883, 2.723, -11.543], [0.026, 4.166, -11.523], [0.053, 9.451, -11.462], [1.955, 6.828, -9.678], [-1.935, 6.788, -9.631], [0.017, 5.489, -9.597], [-0.002, 10.874, -9.582], [-1.907, 2.727, -7.722], [1.918, 2.724, -7.705], [0.008, 4.101, -7.693], [0.004, 9.51, -7.678], [-1.923, 6.804, -5.777], [1.931, 6.809, -5.784], [-3.845, 5.44, -5.765], [0.004, 5.449, -5.766], [0.0, 9.519, -3.846], [0.0, 4.08, -3.846], [1.923, 2.72, -3.846], [-1.923, 2.72, -3.846], [-1.923, 6.8, -1.923], [1.923, 6.8, -1.923], [-3.846, 5.44, -1.923], [0.0, 5.44, -1.923], [0.0, 9.519, 0.0], [0.0, 4.08, 0.0], [-1.923, 8.159, 0.0], [-1.923, 2.72, 0.0], [-1.923, 6.8, 1.923], [1.923, 6.8, 1.923], [-3.846, 5.44, 1.923], [0.0, 5.44, 1.923], [0.0, 9.519, 3.846], [0.0, 4.08, 3.846], [-1.923, 8.159, 3.846], [-1.923, 2.72, 3.846], [-1.926, 6.791, 5.757], [1.92, 6.789, 5.756], [-3.849, 5.425, 5.796], [-0.004, 5.426, 5.796], [1.916, 2.717, 7.663], [-1.93, 2.713, 7.662], [-0.005, 9.513, 7.746], [-0.007, 4.073, 7.745], [-1.931, 6.764, 9.548], [1.915, 6.752, 9.541], [3.842, 5.376, 9.756], [-0.011, 5.375, 9.755], [1.917, 2.822, 11.36], [-1.929, 2.82, 11.339], [-0.012, 4.2, 11.85], [-0.001, 9.641, 11.851], [-0.007, 6.993, 12.401], [-0.007, 1.55, 12.401], [1.912, 5.497, 13.49], [-1.928, 5.488, 13.508], [0.011, 8.407, 14.624], [-0.037, 2.948, 14.63], [-1.929, 4.278, 16.062], [1.902, 4.29, 15.953], [-1.924, 6.986, 15.878], [1.899, 7.003, 15.989], [-0.018, 5.673, 17.374], [-0.008, 0.237, 17.334], [1.907, 2.914, 18.297], [-1.938, 2.905, 18.502], [-0.122, 9.727, 19.682], [0.088, 4.282, 19.744], [0.137, 1.556, 19.818], [-0.171, 7.003, 19.871]]}, "structure_relaxed_in_r2scan": {"lattice_angstrom": [[3.846, 5.44, 0.0], [-3.846, 5.44, 0.0], [-0.203, 4.906, 38.194]], "species": ["Sb", "Sb", "Sb", "Sb", "Pd", "Pd", "Si", "Pd", "Pd", "Si", "Si", "Si", "Si", "Si", "Si", "Si", "Si", "Si", "Si", "Si", "Si", "Si", "Si", "Si", "Si", "Si", "Si", "Si", "Si", "Si", "Si", "Si", "Si", "Si", "Si", "Si", "Si", "Si", "Si", "Si", "Si", "Si", "Si", "Si", "Si", "Si", "Si", "Si", "Si", "Si", "Si", "Si", "Si", "Si", "Si", "Si", "Si", "Si", "Si", "Si", "Si", "Pd", "Pd", "Pd", "Pd", "Sb", "Sb", "Sb", "Sb", "Pd", "Pd", "Pd", "Pd", "Sb", "Sb", "Sb", "Sb", "Pd", "Pd", "Pd", "Pd"], "cartesian_positions_angstrom": [[-1.714, 6.307, -17.22], [2.104, 5.774, -17.037], [0.502, 8.821, -15.894], [-0.206, 3.274, -15.848], [2.002, 4.349, -14.788], [-1.72, 5.363, -14.743], [1.117, 1.939, -13.74], [2.353, 6.964, -13.684], [-0.36, 7.748, -13.521], [0.043, 10.608, -13.468], [0.386, 5.508, -13.401], [-1.842, 2.692, -11.636], [1.897, 2.733, -11.521], [0.017, 4.16, -11.5], [0.072, 9.443, -11.443], [1.95, 6.826, -9.66], [-1.935, 6.79, -9.619], [0.015, 5.49, -9.579], [-0.006, 10.878, -9.575], [-1.907, 2.73, -7.717], [1.918, 2.724, -7.701], [0.008, 4.102, -7.683], [0.003, 9.511, -7.678], [-1.924, 6.804, -5.774], [1.929, 6.81, -5.782], [-3.845, 5.439, -5.764], [0.004, 5.449, -5.761], [0.0, 9.519, -3.846], [0.0, 4.08, -3.846], [1.923, 2.72, -3.846], [-1.923, 2.72, -3.846], [-1.923, 6.8, -1.923], [1.923, 6.8, -1.923], [-3.846, 5.44, -1.923], [0.0, 5.44, -1.923], [0.0, 9.519, 0.0], [0.0, 4.08, 0.0], [-1.923, 8.159, 0.0], [-1.923, 2.72, 0.0], [-1.923, 6.8, 1.923], [1.923, 6.8, 1.923], [-3.846, 5.44, 1.923], [0.0, 5.44, 1.923], [0.0, 9.519, 3.846], [0.0, 4.08, 3.846], [-1.923, 8.159, 3.846], [-1.923, 2.72, 3.846], [-1.926, 6.787, 5.746], [1.921, 6.789, 5.75], [-3.849, 5.428, 5.79], [-0.002, 5.429, 5.789], [1.918, 2.721, 7.636], [-1.926, 2.724, 7.642], [-0.006, 9.513, 7.729], [-0.002, 4.077, 7.729], [-1.932, 6.753, 9.514], [1.917, 6.755, 9.525], [3.841, 5.378, 9.723], [-0.009, 5.382, 9.724], [1.912, 2.778, 11.34], [-1.932, 2.797, 11.342], [-0.001, 4.21, 11.827], [-0.016, 9.649, 11.831], [-0.013, 7.003, 12.448], [-0.011, 1.56, 12.445], [1.909, 5.536, 13.564], [-1.933, 5.484, 13.553], [0.021, 8.475, 14.617], [-0.042, 3.022, 14.618], [-1.93, 4.307, 16.125], [1.908, 4.307, 15.983], [-1.928, 7.009, 15.769], [1.901, 7.021, 15.944], [-0.032, 5.719, 17.412], [0.004, 0.302, 17.377], [1.914, 2.84, 18.223], [-1.928, 2.858, 18.469], [-0.15, 9.7, 19.624], [0.121, 4.265, 19.686], [0.235, 1.517, 19.904], [-0.233, 6.965, 19.928]]}}, {"contact_face": "(10-11)", "contact_strains_percent": [0.0, -4.6], "area_angstrom2": 104.6, "formula": "Pd34Sb32Si127", "electron_barrier_eV": 0.74, "hole_barrier_eV": 0.38, "interface_energy_J_per_m2": 0.82, "rough_electron_barriers_at_the_semiconductors_upper_and_lower_faces_from_the_field_in_its_middle_eV": [0.83, 0.65], "k_mesh": [4, 2, 1], "largest_force_eV_per_angstrom": 0.079, "relaxation_settled": true, "thickest_mixed_layer_angstrom": 0.5, "contact_atoms": 66, "contact_atoms_over_3.6_angstrom_from_the_semiconductors": 37, "structure_from_the_learned_potential": {"lattice_angstrom": [[3.846, 5.44, 0.0], [-11.539, 10.879, 0.0], [-3.288, 2.459, 37.301]], "species": ["Sb", "Sb", "Sb", "Sb", "Pd", "Pd", "Pd", "Pd", "Sb", "Sb", "Sb", "Pd", "Sb", "Sb", "Sb", "Pd", "Sb", "Pd", "Sb", "Pd", "Pd", "Pd", "Si", "Si", "Si", "Si", "Si", "Si", "Si", "Si", "Si", "Si", "Si", "Si", "Si", "Si", "Si", "Si", "Si", "Si", "Si", "Si", "Si", "Si", "Si", "Si", "Si", "Si", "Si", "Si", "Si", "Si", "Si", "Si", "Si", "Si", "Si", "Si", "Si", "Si", "Si", "Si", "Si", "Si", "Si", "Si", "Si", "Si", "Si", "Si", "Si", "Si", "Si", "Si", "Si", "Si", "Si", "Si", "Si", "Si", "Si", "Si", "Si", "Si", "Si", "Si", "Si", "Si", "Si", "Si", "Si", "Si", "Si", "Si", "Si", "Si", "Si", "Si", "Si", "Si", "Si", "Si", "Si", "Si", "Si", "Si", "Si", "Si", "Si", "Si", "Si", "Si", "Si", "Si", "Si", "Si", "Si", "Si", "Si", "Si", "Si", "Si", "Si", "Si", "Si", "Si", "Si", "Si", "Si", "Si", "Si", "Si", "Si", "Si", "Si", "Si", "Si", "Si", "Si", "Si", "Si", "Si", "Pd", "Si", "Si", "Si", "Si", "Si", "Si", "Si", "Pd", "Pd", "Pd", "Sb", "Pd", "Sb", "Pd", "Sb", "Pd", "Sb", "Pd", "Sb", "Sb", "Sb", "Sb", "Pd", "Pd", "Pd", "Pd", "Sb", "Sb", "Sb", "Sb", "Pd", "Pd", "Pd", "Pd", "Sb", "Sb", "Sb", "Sb", "Pd", "Pd", "Pd", "Pd", "Sb", "Sb", "Sb", "Sb", "Pd", "Pd", "Pd", "Pd"], "cartesian_positions_angstrom": [[-1.055, 10.157, -16.968], [-4.946, 11.261, -16.981], [-1.04, 3.137, -16.878], [-8.778, 12.598, -16.859], [-1.764, 7.86, -15.92], [2.199, 6.321, -15.558], [-5.756, 9.141, -15.51], [-9.41, 10.293, -15.473], [1.386, 3.962, -14.501], [-2.201, 5.466, -14.436], [-6.283, 13.359, -14.392], [-0.91, 10.024, -14.148], [-3.483, 9.102, -14.123], [-6.222, 6.942, -13.968], [0.212, 7.558, -14.098], [-8.857, 12.635, -13.853], [-7.303, 10.431, -13.717], [-1.013, 3.095, -13.776], [-11.164, 11.284, -13.607], [-4.781, 11.432, -13.117], [-3.729, 6.797, -12.729], [1.594, 5.974, -12.587], [-4.027, 4.24, -11.703], [0.191, 4.044, -11.721], [-9.386, 13.547, -11.666], [-5.626, 13.406, -11.633], [-7.488, 14.964, -11.554], [-2.032, 2.88, -11.585], [-7.597, 9.309, -11.423], [-2.158, 8.296, -11.477], [-5.617, 8.057, -11.431], [-4.015, 9.78, -11.407], [-0.005, 5.442, -9.77], [1.939, 6.806, -9.754], [-9.529, 12.253, -9.685], [-1.962, 6.795, -9.657], [-11.468, 10.926, -9.664], [-7.66, 10.832, -9.611], [-3.881, 5.409, -9.627], [-5.805, 12.268, -9.571], [-5.751, 6.79, -9.49], [-3.873, 10.983, -9.444], [0.001, 4.094, -7.782], [1.946, 2.752, -7.753], [-1.901, 2.693, -7.752], [-1.913, 8.123, -7.693], [-7.695, 15.031, -7.707], [-7.693, 9.522, -7.662], [-3.831, 4.033, -7.714], [-5.802, 13.648, -7.672], [-3.825, 9.506, -7.633], [-5.761, 8.184, -7.621], [-5.775, 12.249, -5.772], [-1.914, 6.778, -5.765], [-5.755, 6.785, -5.745], [-9.616, 12.274, -5.8], [1.924, 6.808, -5.791], [-7.703, 10.899, -5.76], [-3.836, 5.415, -5.787], [-3.844, 10.892, -5.744], [-11.537, 10.906, -5.762], [0.01, 5.422, -5.804], [-7.693, 9.519, -3.846], [-3.846, 4.08, -3.846], [-3.846, 9.519, -3.846], [-7.693, 14.959, -3.846], [0.0, 4.08, -3.846], [-5.77, 13.599, -3.846], [-1.923, 8.159, -3.846], [-5.77, 8.159, -3.846], [-9.616, 13.599, -3.846], [-1.923, 2.72, -3.846], [-5.77, 12.239, -1.923], [-1.923, 6.8, -1.923], [-5.77, 6.8, -1.923], [-9.616, 12.239, -1.923], [1.923, 6.8, -1.923], [-7.693, 10.879, -1.923], [-3.846, 5.44, -1.923], [-3.846, 10.879, -1.923], [-11.539, 10.879, -1.923], [0.0, 5.44, -1.923], [-7.693, 9.519, 0.0], [-3.846, 4.08, 0.0], [-3.846, 9.519, 0.0], [-7.693, 14.959, 0.0], [0.0, 4.08, 0.0], [-5.77, 13.599, 0.0], [-1.923, 8.159, 0.0], [-5.77, 8.159, 0.0], [-9.616, 13.599, 0.0], [-1.923, 2.72, 0.0], [-5.77, 12.239, 1.923], [-1.923, 6.8, 1.923], [-5.77, 6.8, 1.923], [-9.616, 12.239, 1.923], [1.923, 6.8, 1.923], [-7.693, 10.879, 1.923], [-3.846, 5.44, 1.923], [-3.846, 10.879, 1.923], [-11.539, 10.879, 1.923], [0.0, 5.44, 1.923], [-7.693, 9.519, 3.846], [-3.846, 4.08, 3.846], [-3.846, 9.519, 3.846], [-7.693, 14.959, 3.846], [0.0, 4.08, 3.846], [-5.77, 13.599, 3.846], [-1.923, 8.159, 3.846], [-5.77, 8.159, 3.846], [-9.616, 13.599, 3.846], [-1.923, 2.72, 3.846], [-5.761, 12.22, 5.743], [-1.931, 6.836, 5.825], [-5.753, 6.775, 5.763], [-9.639, 12.24, 5.762], [1.91, 6.808, 5.789], [-7.701, 10.895, 5.728], [-3.823, 5.42, 5.797], [-3.841, 10.859, 5.795], [-11.564, 10.882, 5.762], [-0.021, 5.45, 5.787], [-7.691, 9.495, 7.593], [-5.786, 13.588, 7.637], [1.896, 2.712, 7.69], [-5.774, 8.143, 7.672], [-7.707, 14.946, 7.667], [-0.016, 4.087, 7.717], [-3.819, 4.08, 7.759], [-3.875, 9.546, 7.775], [-1.899, 2.673, 7.768], [-1.927, 8.186, 7.805], [-7.683, 10.88, 9.472], [-9.644, 12.119, 9.542], [-3.831, 5.516, 9.646], [-5.813, 6.791, 9.605], [-0.033, 5.469, 9.667], [-3.961, 10.981, 9.696], [-5.862, 12.429, 9.686], [2.017, 6.656, 9.693], [-7.638, 16.063, 9.742], [-1.927, 6.94, 9.849], [-6.778, 14.212, 11.059], [-8.174, 9.252, 11.078], [0.291, 3.844, 11.384], [-9.106, 13.54, 11.332], [-6.041, 8.271, 11.397], [-3.937, 4.041, 11.462], [-1.967, 2.707, 11.525], [-4.139, 9.66, 11.662], [-2.019, 8.171, 11.877], [0.206, 6.271, 12.241], [-9.289, 10.687, 12.594], [-2.3, 5.899, 13.444], [-0.81, 3.407, 13.561], [-6.005, 13.687, 13.612], [-4.655, 11.222, 13.588], [-6.096, 6.904, 13.576], [-4.616, 4.626, 13.715], [1.744, 4.624, 13.725], [-8.634, 13.069, 13.667], [-7.158, 10.539, 14.122], [0.443, 1.073, 14.116], [-3.202, 9.105, 14.214], [0.648, 7.947, 14.345], [-7.742, 8.147, 15.305], [-0.217, 5.564, 15.357], [-4.071, 6.886, 15.408], [-7.661, 14.958, 15.45], [-0.81, 3.296, 16.674], [-8.508, 12.724, 16.594], [-4.628, 4.629, 16.775], [-4.632, 11.432, 16.733], [0.572, 7.655, 17.084], [0.534, 0.932, 16.855], [-3.257, 9.053, 17.034], [-7.114, 10.416, 16.904], [1.935, 5.319, 17.245], [-9.553, 9.434, 17.244], [-1.948, 6.668, 17.221], [-5.756, 8.09, 17.281], [-2.551, 4.406, 18.586], [1.278, 3.041, 18.489], [-2.601, 11.27, 18.583], [-6.458, 12.634, 18.489], [0.657, 7.582, 19.902], [0.538, 0.825, 19.804], [-3.167, 8.974, 19.833], [-7.194, 10.383, 19.776], [-1.844, 6.623, 20.05], [1.938, 5.205, 20.094], [-5.656, 7.971, 20.126], [-9.65, 9.411, 20.075]]}, "structure_relaxed_in_r2scan": {"lattice_angstrom": [[3.846, 5.44, 0.0], [-11.539, 10.879, 0.0], [-3.286, 2.443, 37.281]], "species": ["Sb", "Sb", "Sb", "Sb", "Pd", "Pd", "Pd", "Pd", "Sb", "Sb", "Sb", "Pd", "Sb", "Sb", "Sb", "Pd", "Sb", "Pd", "Sb", "Pd", "Pd", "Pd", "Si", "Si", "Si", "Si", "Si", "Si", "Si", "Si", "Si", "Si", "Si", "Si", "Si", "Si", "Si", "Si", "Si", "Si", "Si", "Si", "Si", "Si", "Si", "Si", "Si", "Si", "Si", "Si", "Si", "Si", "Si", "Si", "Si", "Si", "Si", "Si", "Si", "Si", "Si", "Si", "Si", "Si", "Si", "Si", "Si", "Si", "Si", "Si", "Si", "Si", "Si", "Si", "Si", "Si", "Si", "Si", "Si", "Si", "Si", "Si", "Si", "Si", "Si", "Si", "Si", "Si", "Si", "Si", "Si", "Si", "Si", "Si", "Si", "Si", "Si", "Si", "Si", "Si", "Si", "Si", "Si", "Si", "Si", "Si", "Si", "Si", "Si", "Si", "Si", "Si", "Si", "Si", "Si", "Si", "Si", "Si", "Si", "Si", "Si", "Si", "Si", "Si", "Si", "Si", "Si", "Si", "Si", "Si", "Si", "Si", "Si", "Si", "Si", "Si", "Si", "Si", "Si", "Si", "Si", "Si", "Pd", "Si", "Si", "Si", "Si", "Si", "Si", "Si", "Pd", "Pd", "Pd", "Sb", "Pd", "Sb", "Pd", "Sb", "Pd", "Sb", "Pd", "Sb", "Sb", "Sb", "Sb", "Pd", "Pd", "Pd", "Pd", "Sb", "Sb", "Sb", "Sb", "Pd", "Pd", "Pd", "Pd", "Sb", "Sb", "Sb", "Sb", "Pd", "Pd", "Pd", "Pd", "Sb", "Sb", "Sb", "Sb", "Pd", "Pd", "Pd", "Pd"], "cartesian_positions_angstrom": [[-1.047, 10.221, -16.984], [-4.948, 11.255, -16.997], [-1.052, 3.193, -16.867], [-8.803, 12.617, -16.895], [-1.74, 7.917, -15.946], [2.169, 6.328, -15.609], [-5.72, 9.132, -15.474], [-9.423, 10.304, -15.447], [1.411, 3.984, -14.518], [-2.14, 5.478, -14.46], [-6.296, 13.343, -14.371], [-0.86, 10.03, -14.139], [-3.438, 9.083, -14.101], [-6.193, 6.924, -13.93], [0.218, 7.543, -14.145], [-8.91, 12.635, -13.853], [-7.324, 10.454, -13.721], [-0.997, 3.061, -13.808], [-11.23, 11.248, -13.564], [-4.786, 11.424, -13.124], [-3.685, 6.769, -12.72], [1.535, 5.987, -12.552], [-4.029, 4.191, -11.701], [0.193, 4.012, -11.708], [-9.401, 13.522, -11.64], [-5.622, 13.386, -11.601], [-7.487, 14.908, -11.51], [-2.005, 2.877, -11.579], [-7.619, 9.328, -11.418], [-2.179, 8.331, -11.443], [-5.645, 8.083, -11.431], [-4.032, 9.787, -11.381], [0.01, 5.45, -9.772], [1.95, 6.805, -9.736], [-9.544, 12.234, -9.664], [-1.965, 6.776, -9.664], [-11.48, 10.905, -9.644], [-7.67, 10.832, -9.598], [-3.89, 5.409, -9.648], [-5.811, 12.259, -9.539], [-5.762, 6.789, -9.503], [-3.885, 10.98, -9.416], [-0.0, 4.099, -7.788], [1.94, 2.748, -7.749], [-1.899, 2.695, -7.754], [-1.911, 8.115, -7.705], [-7.701, 15.026, -7.689], [-7.697, 9.513, -7.662], [-3.831, 4.035, -7.731], [-5.811, 13.645, -7.661], [-3.824, 9.497, -7.626], [-5.766, 8.177, -7.629], [-5.776, 12.245, -5.767], [-1.913, 6.779, -5.769], [-5.754, 6.783, -5.748], [-9.619, 12.273, -5.796], [1.923, 6.813, -5.789], [-7.706, 10.894, -5.762], [-3.836, 5.41, -5.793], [-3.843, 10.886, -5.742], [-11.542, 10.907, -5.756], [0.011, 5.421, -5.806], [-7.693, 9.519, -3.846], [-3.846, 4.08, -3.846], [-3.846, 9.519, -3.846], [-7.693, 14.959, -3.846], [0.0, 4.08, -3.846], [-5.77, 13.599, -3.846], [-1.923, 8.159, -3.846], [-5.77, 8.159, -3.846], [-9.616, 13.599, -3.846], [-1.923, 2.72, -3.846], [-5.77, 12.239, -1.923], [-1.923, 6.8, -1.923], [-5.77, 6.8, -1.923], [-9.616, 12.239, -1.923], [1.923, 6.8, -1.923], [-7.693, 10.879, -1.923], [-3.846, 5.44, -1.923], [-3.846, 10.879, -1.923], [-11.539, 10.879, -1.923], [0.0, 5.44, -1.923], [-7.693, 9.519, 0.0], [-3.846, 4.08, 0.0], [-3.846, 9.519, 0.0], [-7.693, 14.959, 0.0], [0.0, 4.08, 0.0], [-5.77, 13.599, 0.0], [-1.923, 8.159, 0.0], [-5.77, 8.159, 0.0], [-9.616, 13.599, 0.0], [-1.923, 2.72, 0.0], [-5.77, 12.239, 1.923], [-1.923, 6.8, 1.923], [-5.77, 6.8, 1.923], [-9.616, 12.239, 1.923], [1.923, 6.8, 1.923], [-7.693, 10.879, 1.923], [-3.846, 5.44, 1.923], [-3.846, 10.879, 1.923], [-11.539, 10.879, 1.923], [0.0, 5.44, 1.923], [-7.693, 9.519, 3.846], [-3.846, 4.08, 3.846], [-3.846, 9.519, 3.846], [-7.693, 14.959, 3.846], [0.0, 4.08, 3.846], [-5.77, 13.599, 3.846], [-1.923, 8.159, 3.846], [-5.77, 8.159, 3.846], [-9.616, 13.599, 3.846], [-1.923, 2.72, 3.846], [-5.771, 12.22, 5.742], [-1.929, 6.836, 5.814], [-5.756, 6.778, 5.765], [-9.643, 12.241, 5.764], [1.911, 6.808, 5.788], [-7.708, 10.892, 5.729], [-3.823, 5.427, 5.785], [-3.847, 10.867, 5.788], [-11.564, 10.878, 5.769], [-0.019, 5.45, 5.784], [-7.705, 9.493, 7.593], [-5.793, 13.577, 7.636], [1.892, 2.717, 7.693], [-5.784, 8.154, 7.664], [-7.712, 14.944, 7.674], [-0.023, 4.091, 7.717], [-3.818, 4.088, 7.74], [-3.885, 9.555, 7.766], [-1.902, 2.675, 7.766], [-1.932, 8.212, 7.765], [-7.685, 10.882, 9.474], [-9.653, 12.109, 9.54], [-3.834, 5.543, 9.624], [-5.818, 6.798, 9.589], [-0.042, 5.518, 9.631], [-3.957, 10.986, 9.677], [-5.852, 12.432, 9.693], [2.025, 6.653, 9.676], [-7.638, 16.047, 9.756], [-1.924, 6.966, 9.779], [-6.831, 14.188, 11.153], [-8.216, 9.223, 11.058], [0.241, 3.891, 11.356], [-9.176, 13.635, 11.256], [-6.06, 8.283, 11.378], [-3.942, 4.049, 11.424], [-1.962, 2.737, 11.496], [-4.173, 9.694, 11.662], [-2.012, 8.17, 11.843], [0.227, 6.303, 12.198], [-9.248, 10.606, 12.669], [-2.209, 5.846, 13.492], [-0.805, 3.375, 13.597], [-5.969, 13.646, 13.661], [-4.62, 11.238, 13.635], [-6.058, 6.929, 13.579], [-4.586, 4.654, 13.682], [1.728, 4.601, 13.696], [-8.582, 13.081, 13.533], [-7.122, 10.54, 14.165], [0.505, 1.083, 14.142], [-3.181, 9.088, 14.155], [0.642, 7.942, 14.359], [-7.722, 8.141, 15.354], [-0.199, 5.561, 15.406], [-4.018, 6.862, 15.406], [-7.707, 14.957, 15.411], [-0.806, 3.254, 16.675], [-8.485, 12.729, 16.63], [-4.613, 4.636, 16.82], [-4.628, 11.409, 16.741], [0.555, 7.651, 17.142], [0.55, 0.911, 16.888], [-3.239, 9.047, 16.992], [-7.126, 10.407, 16.93], [1.922, 5.326, 17.27], [-9.59, 9.433, 17.208], [-1.95, 6.678, 17.221], [-5.75, 8.095, 17.26], [-2.573, 4.42, 18.588], [1.251, 3.039, 18.519], [-2.6, 11.275, 18.563], [-6.421, 12.631, 18.485], [0.694, 7.57, 19.92], [0.564, 0.839, 19.864], [-3.145, 8.976, 19.796], [-7.173, 10.368, 19.784], [-1.825, 6.641, 19.983], [1.968, 5.198, 20.114], [-5.644, 8.009, 20.073], [-9.649, 9.436, 20.048]]}}], "notes_on_the_results": {"notes": ["in 1 of its 3 cells the two crystals have mixed, so the interface isn't abrupt: the barrier there is that of the mixed layer found, and not of the contact's own crystal and face, and the interface energy includes the heat of that reaction, as far as this thin cell and short search let it go", "the search could add or remove atoms at the chemical potentials given, as if from a reservoir, and the interface energy includes what that gained; had the two crystals been their only source, with pure elements left over, the same cells would give 0.85 J/m², or less if those elements reacted in turn"]}, "run_times": ["structure search with the learned potential PET-MAD, 3 runs (81 to 193 atoms): 277 to 726 s each on 16 vCPUs (AMD EPYC, Intel Xeon).", "r²SCAN relaxation in our DFT code, 3 runs (81 to 193 atoms): 105 to 357 s each on 16 vCPUs (Intel Xeon).", "r²SCAN single point in our DFT code (127 atoms): 695 s on 16 vCPUs (Intel Xeon).", "r²SCAN single point in our DFT code, 2 runs (81 to 193 atoms): 50 to 359 s each on 16 vCPUs (AMD EPYC, Intel Xeon)."]}